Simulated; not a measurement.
{"formula": "AgFe2F8", "space_group": "C2/m", "property": "electric field gradients and quadrupole couplings", "method": {"name": "r²SCAN+U (U = 2.5 eV on Fe)", "program": "dft", "known_error": "In our tests on 74 crystals, none a known magnet or with a U, 83 quadrupole couplings lay typically 10% from the measured ones, but small ones can be far off, and in four salts with nearly degenerate d orbitals Fe's Mössbauer splittings were mostly 1.6 to 3 times too large."}, "notes": ["The gradients are for atoms at rest. Vzz is the tensor's principal value of largest size. A site's number counts its element's sites in the structure's order.", "The gradients are those of the magnetic state, whose order, uneven filling of the orbitals or slight distortion can give a site a gradient or an asymmetry that the structure's symmetry forbids. Where it makes a site's atoms differ, the largest is given.", "The remaining notes are on the crystal's structure and ground state.", "r²SCAN+U can choose the wrong magnetic order, or give one to a crystal that really has none."], "caution": "The crystal's structure or ground state is in some doubt; see the notes after the results.", "structure": {"cell": {"a": 8.207, "b": 6.309, "c": 5.372, "beta": 100.27}, "sites": [["Ag", "2a", 0, 0, 0], ["Fe", "4i", 0.3167, 0, 0.5523], ["F", "4i", 0.2007, 0, 0.828], ["F", "4i", 0.4412, 0, 0.2775], ["F", "8j", 0.1423, 0.192, 0.3433]], "relaxed_in": "r²SCAN+U (U = 2.5 eV on Fe)", "starting_structure": "a calculated one from the Alexandria database"}, "values": {"sites": {"Ag": {"Vzz_1e21_V_per_m2": 17.1, "asymmetry": 0.46, "Vzz_axis": "towards a neighbouring F"}, "Fe": {"Vzz_1e21_V_per_m2": -3.2, "asymmetry": 0.32}, "F1": {"Vzz_1e21_V_per_m2": 17.4, "asymmetry": 0.14}, "F2": {"Vzz_1e21_V_per_m2": 7.8, "asymmetry": 0.76}, "F3": {"Vzz_1e21_V_per_m2": -8.2, "asymmetry": 0.41}}}, "ground_state": {"method": "r²SCAN+U", "program": "dft", "energy_above_hull_meV_per_atom": 82, "magnetic_order": "antiferromagnetic"}, "notes_on_the_results": {"notes": ["By Löwdin's projections, Ag's d orbitals hold 9.34 electrons, and dxy + dx²−y² − (dxz + dyz)/2 − dz² is +0.57, with z along the axis of Vzz. These counts move charge from anions to cations, so they compare only between sites with like neighbours, and to about 0.03 electron. A positive imbalance makes Vzz more positive, but uneven p orbitals, which aren't counted, often outweigh it.", "The remaining notes are on the crystal's structure and ground state.", "The crystal has moments on Ag, which has no U, and in our tests on such compounds the gap in r²SCAN+U was typically a third of HSE06's."]}, "run_times": {"this_property": ["r²SCAN+U single point with electric field gradients (22 atoms, 147 k-points, spin-polarised): 37 s on 16 vCPUs (AMD EPYC).", "r²SCAN+U single point (22 atoms, 147 k-points, spin-polarised): 50 s on 16 vCPUs (AMD EPYC).", "Together these used 23 vCPU-minutes."]}}